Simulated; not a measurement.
{"formula": "Sr2CoO3Cl", "space_group": "P2_1/m", "property": "magnetic ground state among collinear orders", "method": {"name": "r²SCAN+U (U = 2.3 eV on Co)", "program": "dft", "known_error": "On oxides and halides with a U in our tests, it told rightly whether a magnet has a net moment or is an antiferromagnet in 158 of 184, missed measured ordered moments by 0.3 μB on average, and gave an order to 10 of 11 that really have none. Its competing phases and elements may have used one too. Put on one zero, their energies agreed within 0.13 meV per atom in nine of ten, but about one magnetic run in fifty ended in another state."}, "notes": ["The moments are spins alone, and a site's is that within a sphere whose radius is about 0.4 of its atom's shortest bond.", "A label such as O1 counts that element's sites, in the structure's order.", "A real form can lie above another if it is made at high pressure or temperature. DFT can also misrank two forms, as r²SCAN puts rutile above anatase, and hcp Co above bcc.", "In our tests on oxides, the gap in r²SCAN with a U missed measured ones by 0.5 eV on average, and was about as often too wide as too narrow.", "With a U, an order of the d orbitals can distort a crystal far more than it really does."], "caution": "Some of these results are doubtful; see the notes after them.", "structure": {"cell": {"a": 3.866, "b": 3.973, "c": 14.305, "beta": 90.62}, "sites": [["Sr", "2e", 0.2423, 0.25, 0.342], ["Sr", "2e", 0.2432, 0.25, 0.0987], ["Co", "2e", 0.2637, 0.25, 0.797], ["O", "2e", 0.2387, 0.25, 0.9258], ["O", "2e", 0.7365, 0.25, 0.2252], ["O", "2e", 0.7548, 0.25, 0.7702], ["Cl", "2e", 0.2532, 0.25, 0.5771]], "relaxed_in": "r²SCAN+U (U = 2.3 eV on Co)", "starting_structure": "a measured one from the Crystallography Open Database"}, "values": {"magnetic_order": "antiferromagnetic", "kind_of_order_is_decided_in_this_method": true, "net_moment_μB_per_formula_unit": 0.0, "site_moments_μB": {"Co": [2.78, -2.78], "O1": [0.25, -0.25], "O3": [0.06, -0.06]}, "list_of_orders": [{"order": "the ground state's order (spins opposed in all of the Co–Co pairs at 3.89 Å and all at 3.99 Å)", "energy_meV_per_magnetic_atom": -195}, {"order": "spins opposed in all of the Co–Co pairs at 3.89 Å, none at 3.99 Å and all at 8.88 Å", "energy_meV_per_magnetic_atom": -140}, {"order": "spins opposed in all of the Co–Co pairs at 3.89 Å, none at 3.99 Å and none at 8.88 Å", "energy_meV_per_magnetic_atom": -140}, {"order": "spins opposed in none of the Co–Co pairs at 3.89 Å and all at 3.99 Å", "energy_meV_per_magnetic_atom": -83}, {"order": "parallel spins", "energy_meV_per_magnetic_atom": 0}]}, "measured": ["The measured magnetic order is antiferromagnetic, with k = (1/2, 1/2, 0), at 3 K, by neutron diffraction, on a powder (Knee et al., Physical Review B, 2003).", "The measured ordered moment of its Co atoms is 2.82 μB, at 3 K, by neutron diffraction, on a powder (Knee et al., Physical Review B, 2003).", "A real order can be non-collinear, or repeat over a longer distance than any of the few arrangements that are calculated.", "An ordered moment that is measured by neutrons includes the orbital part, and in an antiferromagnet is lowered by zero-point fluctuations of the spins, while a calculated one is the spin within a sphere."], "ground_state": {"method": "r²SCAN+U", "program": "dft", "energy_above_hull_meV_per_atom": 7}, "notes_on_the_results": {"notes": ["By their coarse meshes of k-points, the list's energies can be several meV off.", "The crystal's relaxation began in space group P4/nmm with 14 atoms in the primitive cell, and didn't keep that symmetry.", "The crystal lies 7 meV per atom above another structure of this formula, one from our own calculations in space group Ibca.", "Spins are opposed in all of the Co–Co pairs at 3.87 Å and in all at 3.97 Å. The spins form alternating (1 −1 0) layers, 2.8 Å apart. In the usual tetragonal axes of the undistorted crystal, they are (110) layers. The pairs that O bridges at over 140° are Co–O–Co at 3.87 Å (158°) and 3.97 Å (162°), all opposed.", "This is the lowest state found from 11 collinear starts. The list's distances and energies, per Co, are from rougher runs with fewer k-points, on the structure relaxed from parallel spins. With the two compared states relaxed and with the full k-points, this state lies 210 meV per Co below parallel spins. The list leaves out further states, from −1.1 up. In the list, the state at 0 is a metal.", "The electrons with a U may settle in several states, and this is the lowest that a search found in this cell. The orbitals with a U have less symmetry than the starting structure, and the atoms were free to follow. A run that starts from free atoms' orbitals, with high parallel spins, ends instead in a metal with moments of 2.0 μB. That lies 37 meV per atom above the lowest state that a search of the orbitals finds, with both on a starting guess that a learned potential had relaxed and DFT hadn't."]}}